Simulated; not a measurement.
{"formula": "LaOS", "space_group": "Cmce", "property": "large polarons", "method": {"name": "r²SCAN, by Fröhlich's model and Feynman's solution of it, from the band masses, the Born charges and the vibrations at Γ", "program": "dft", "known_error": "In our tests on six simple semiconductors and halides, the electrons' coupling lay within 20% of the value that follows from measurements in five (listed by Devreese, arXiv:cond-mat/0004497) and was half of it in CuCl (whose measured phonon we took from memory), and holes, edges of d or f bands and compounds of Pb, Bi or Po weren't tested."}, "notes": ["Masses are in electron masses, at the polar phonons' energy from each band edge, and α is the Fröhlich coupling. The model leaves out short-range forces, which can trap a carrier whatever its α.", "Here k is in the reciprocal vectors of the cell that is given.", "The remaining notes are on the crystal's structure and ground state.", "The gap in r²SCAN is typically 20 to 30% too narrow, by our tests."], "structure": {"cell": {"a": 13.27, "b": 5.95, "c": 5.945}, "sites": [["La", "8d", 0.1612, 0, 0], ["O", "8e", 0.25, 0.2442, 0.25], ["S", "8f", 0, 0.1247, 0.625]], "relaxed_in": "r²SCAN", "starting_structure": "a calculated one from the Materials Project"}, "values": {"electron_frohlich_coupling": 2.27, "electron_polaron_binding_meV": 108, "electron_polaron_mass_m_e": 1.5, "hole_frohlich_coupling": 2.44, "hole_polaron_binding_meV": 116, "hole_polaron_mass_m_e": 1.8, "mean_longitudinal_polar_phonon_meV": 46}, "ground_state": {"method": "r²SCAN", "program": "dft", "energy_above_hull_meV_per_atom": 0, "magnetic_order": "none"}, "notes_on_the_results": {"notes": ["ε∞ is 5.32 and ε₀ is 15.3, and 1/ε∞ − 1/ε₀, as a mean over directions, is 0.123. The longitudinal polar modes that screen most lie between 25 and 61 meV.", "Electrons, at a point near k = (1, 0.25, 0.26): the conductivity mass is 0.68, and α uses ⟨√m⟩² = 1.1. Summed over the polar modes, α is 2.27, and with a mean phonon of 46 meV the length √(ħ/2mω) is 8.7 Å. The polaron is bound by 108 meV, and its mass is 1.5. With the band's anisotropy, the coupling is taken to add to the polaron's mass as α = 3.47 would in a round band. By direction and band, the masses run from about 0.26 to 4.0 or more, so one mass stands for them only roughly.", "Holes, at the zone-boundary point k = (1, 0, 0): the conductivity mass is 0.92, and α uses ⟨√m⟩² = 1.2. Summed over the polar modes, α is 2.44, and with a mean phonon of 46 meV the length √(ħ/2mω) is 8.2 Å. The polaron is bound by 116 meV, and its mass is 1.8. With the band's anisotropy, the coupling is taken to add to the polaron's mass as α = 3.16 would in a round band. By direction and band, the masses run from about 0.63 to 18 or more, so one mass stands for them only roughly.", "The remaining notes are on the crystal's structure and ground state.", "The crystal's relaxation began in space group Pbcm with 24 atoms in the primitive cell, and ended within 0.03 Å of the higher symmetry of space group Cmce."]}, "run_times": {"this_property": ["r²SCAN DFPT Γ-point phonons, permittivity and Born charges with their ground state (12 atoms, 64 k-points, further k-points of its own for the field's response): 33 s on 16 vCPUs (AMD EPYC).", "r²SCAN single point with band energies (12 atoms, 36 k-points, bands at 197 k-points): 16 s on 16 vCPUs (AMD EPYC).", "r²SCAN single point with band energies (12 atoms, 36 k-points, bands at 56 k-points): 13 s on 4 vCPUs (AMD EPYC).", "Together these used 14 vCPU-minutes."]}}